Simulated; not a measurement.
{"formula": "K3MoF7", "space_group": "Cm", "property": "electric field gradients and quadrupole couplings", "method": {"name": "r²SCAN+U (U = 2.7 eV on Mo)", "program": "dft", "known_error": "In our tests on 74 crystals, none a known magnet or with a U, 83 quadrupole couplings lay typically 10% from the measured ones, but small ones can be far off, and in four salts with nearly degenerate d orbitals Fe's Mössbauer splittings were mostly 1.6 to 3 times too large."}, "notes": ["The gradients are for atoms at rest. Vzz is the tensor's principal value of largest size. A coupling is the size of eQVzz/h, for the isotope's tabulated quadrupole moment Q (Stone, IAEA, INDC(NDS)-0833, 2021). A site's number counts its element's sites in the structure's order.", "The gradients are those of the magnetic state, whose order, uneven filling of the orbitals or slight distortion can give a site a gradient or an asymmetry that the structure's symmetry forbids. Where it makes a site's atoms differ, the largest is given. An NQR line leaves out the hyperfine field of that order, which would split it.", "The remaining notes are on the crystal's structure and ground state.", "The gap in r²SCAN+U may be too narrow, but a U on Mo or W can also open a gap in a crystal that is really a metal.", "r²SCAN+U can choose the wrong magnetic order, or give one to a crystal that really has none."], "caution": "The crystal's structure or ground state is in some doubt; see the notes after the results.", "structure": {"cell": {"a": 8.416, "b": 8.129, "c": 6.759, "beta": 124.55}, "sites": [["K", "2a", 0, 0, 0], ["K", "4b", 0.007, 0.2662, 0.517], ["Mo", "2a", 0.4595, 0, 0.9831], ["F", "2a", 0.1666, 0, 0.7637], ["F", "2a", 0.3655, 0, 0.2047], ["F", "2a", 0.6357, 0, 0.8695], ["F", "4b", 0.1379, 0.3333, 0.2296], ["F", "4b", 0.3784, 0.213, 0.7865]], "relaxed_in": "r²SCAN+U (U = 2.7 eV on Mo)", "starting_structure": "a calculated one from the Open Quantum Materials Database"}, "values": {"sites": {"K1": {"Vzz_1e21_V_per_m2": 3.72, "asymmetry": 0.28, "Vzz_axis": "at 79° to its shortest bond (to F)", "isotope": "39K", "quadrupole_coupling_size_MHz": 5.42, "highest_NQR_line_MHz": 2.74}, "K2": {"Vzz_1e21_V_per_m2": 2.75, "asymmetry": 0.69, "Vzz_axis": "at 74° to its shortest bond (to F)", "isotope": "39K", "quadrupole_coupling_size_MHz": 4.01, "highest_NQR_line_MHz": 2.16}, "Mo": {"Vzz_1e21_V_per_m2": 8.23, "asymmetry": 0.29, "isotope": "95Mo", "quadrupole_coupling_size_MHz": 4.38, "highest_NQR_line_MHz": 1.29}, "F1": {"Vzz_1e21_V_per_m2": 11.8, "asymmetry": 0.09}, "F2": {"Vzz_1e21_V_per_m2": 9.62, "asymmetry": 0.19}, "F3": {"Vzz_1e21_V_per_m2": 9.06, "asymmetry": 0.45}, "F4": {"Vzz_1e21_V_per_m2": 9.09, "asymmetry": 0.46}, "F5": {"Vzz_1e21_V_per_m2": 9.85, "asymmetry": 0.24}}}, "ground_state": {"method": "r²SCAN+U", "program": "dft", "energy_above_hull_meV_per_atom": 0, "magnetic_order": "ferromagnetic", "kind_of_order_is_decided_in_this_method": false}, "notes_on_the_results": {"notes": ["The remaining notes are on the crystal's structure and ground state.", "The magnetic order is undecided, since the lowest states are too close to rank with confidence.", "The electrons with a U may settle in several states, and this is the lowest that a search found in this cell."]}, "run_times": {"this_property": ["r²SCAN+U single point with electric field gradients (11 atoms, 240 k-points, spin-polarised): 37 s on 16 vCPUs (Intel Xeon)."]}}